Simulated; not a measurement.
{"formula": "MgNi4Sn", "space_group": "F-43m", "property": "orbital make-up of the electronic states", "method": {"name": "r²SCAN, with Löwdin's projections of the states", "program": "our DFT code", "known_error": "In our tests on 61 crystals, our DFT code and VASP agreed within 0.05 eV on a centre and 1 point on a share nine times in ten, but another choice of orbitals often changes a share by 10 to 60% of itself, and typically moves a centre by 0.1 eV, or by 0.3 for an early metal's d and 0.7 for a metal's p."}, "notes": ["Our DFT code projects the states on free atoms' orbitals, made orthogonal by Löwdin's method, and our own script averages over energy, so counts and shares are approximate.", "A shell's centre is the mean energy of the middle 80% of its filled states, over all its element's atoms, and its marks are the means around their 10% and 90% points. Its count includes its share of the bonds, so a formally empty shell has one too.", "Energies are from the Fermi level, and states are counted down to −12 eV, or −17 for Sn 5s and Sn 5p. A shell may have gaps between its marks, so its centre is a mean and needn't be a level. Weight in a distant band can pull a mark far out, and the centre too.", "Densities of states are of both spins, and are converged to about 5%, except beside narrow peaks and in dips. Those at the Fermi level are averaged over about 0.1 eV, so beside a steep edge they take in its tail.", "The rest of the states lies in shells that aren't named, such as most elements' outer s, or in no orbital, as between the atoms. Most metals' empty p shells aren't projected on, so their neighbours' counts and shares take in part of that weight.", "These states are calculated without spin–orbit coupling, which would split Sn 5p."], "structure": {"cell": {"a": 6.8}, "sites": [["Mg", "4a", 0, 0, 0], ["Ni", "16e", 0.6249, 0.6249, 0.6249], ["Sn", "4c", 0.25, 0.25, 0.25]], "relaxed_in": "r²SCAN", "starting_structure": "a calculated one from the Alexandria database"}, "values": {"filled_shells": {"Ni 3d": {"electrons_per_atom": 8.9, "centre_eV": -1.86, "lower_mark_eV": -3.6, "upper_mark_eV": -0.5}, "Sn 5s": {"electrons_per_atom": 1.6, "centre_eV": -8.34, "lower_mark_eV": -10.0, "upper_mark_eV": -2.4}, "Sn 5p": {"electrons_per_atom": 3.2, "centre_eV": -4.41, "lower_mark_eV": -6.5, "upper_mark_eV": -1.6}}, "states_at_the_fermi_level_per_eV_per_atom": 1.0, "mean_states_per_eV_per_atom_in_ranges_from_the_fermi_level": {"−1.5 to 0 eV": 1.78, "−0.3 to 0 eV": 0.94, "0 to 0.3 eV": 0.77, "0 to 1.5 eV": 0.47}, "shares_at_the_fermi_level_percent": {"Ni 3d": 72, "Sn 5p": 8, "Sn 5s": 2, "the rest": 18}, "states_at_the_fermi_level_per_eV_per_atom_of_its_element": {"Ni 3d": 1.08, "Sn 5s": 0.13, "Sn 5p": 0.48}}, "ground_state": {"method": "r²SCAN", "program": "our DFT code", "energy_above_hull_meV_per_atom": 61, "magnetic_order": "none"}, "notes_on_the_results": {"notes": ["Within 1.5 eV of the Fermi level the density of states, per eV and atom and averaged over about 0.1 eV, is highest (3.22) at −0.95 eV. It stays above half of that from −1.18 to −0.38 eV. Within 1.5 eV of the Fermi level it is lowest (0.12) at the upper end of that range."]}, "run_times": {"this_property": ["Our DFT code, r²SCAN single point with density of states (6 atoms, 9×9×9 k-mesh, 17×17×17 k-mesh for the density of states): 15 s on 4 vCPUs (AMD EPYC)."]}}